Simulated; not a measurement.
{"formula": "Cs6AgBr5", "space_group": "C2/m", "property": "orbital make-up of the electronic states", "method": {"name": "r²SCAN+rVV10, with Löwdin's projections of the states", "program": "our DFT code", "known_error": "In our tests on 61 crystals, our DFT code and VASP agreed within 0.05 eV on a centre and 1 point on a share nine times in ten, but another choice of orbitals often changes a share by 10 to 60% of itself, and typically moves a centre by 0.1 eV, or by 0.3 for an early metal's d and 0.7 for a metal's p."}, "notes": ["Our DFT code projects the states on free atoms' orbitals, made orthogonal by Löwdin's method, and our own script averages over energy, so counts and shares are approximate.", "A shell's centre is the mean energy of the middle 80% of its filled states, over all its element's atoms, and its marks are the means around their 10% and 90% points. Its count includes its share of the bonds, so a formally empty shell has one too.", "Energies are from the valence-band top, and states are counted down to −12 eV, or −17 for Cs 5p and Br 4p. A shell may have gaps between its marks, so its centre is a mean and needn't be a level. Weight in a distant band can pull a mark far out, and the centre too.", "The shares of the highest filled and the lowest empty state are means over any states that are degenerate with them. Those within 0.3 eV can differ, since a flatter band nearby can outweigh that state.", "The empty d shell of Cs isn't projected on, so the other atoms' shares take in part of that weight.", "These states are calculated without spin–orbit coupling, which would split Br 4p and Cs 5p.", "The remaining notes are on the crystal's structure and ground state.", "r²SCAN+rVV10 puts Cu's and Ag's filled d levels too high, so such a compound's gap is typically 1 to 2 eV too narrow, and can close."], "caution": "Some of these results are doubtful; see the notes after them.", "structure": {"cell": {"a": 8.889, "b": 15.398, "c": 8.888, "beta": 109.47}, "sites": [["Cs", "4i", 0.2551, 0, 0.7477], ["Cs", "8j", 0.2459, 0.3304, 0.7467], ["Ag", "2a", 0, 0, 0], ["Br", "2d", 0, 0.5, 0.5], ["Br", "4g", 0, 0.3329, 0], ["Br", "4h", 0, 0.1646, 0.5]], "relaxed_in": "r²SCAN+rVV10", "starting_structure": "a calculated one from the Alexandria database"}, "values": {"filled_shells": {"Cs 5p": {"electrons_per_atom": 6.0, "centre_eV": -8.46, "lower_mark_eV": -8.6, "upper_mark_eV": -8.4}, "Ag 4d": {"electrons_per_atom": 10.0, "centre_eV": -2.69, "lower_mark_eV": -2.7, "upper_mark_eV": -2.6}, "Br 4p": {"electrons_per_atom": 5.8, "centre_eV": -2.47, "lower_mark_eV": -2.7, "upper_mark_eV": -2.3}}, "shares_within_0.3_eV_of_the_valence_band_top_percent": {"Br 4p": 3, "the rest": 97}, "shares_within_0.3_eV_of_the_conduction_band_bottom_percent": {"Br 4p": 2, "the rest": 98}, "shares_of_the_highest_filled_state_percent": {"Br 4p": 4, "the rest": 96}, "shares_of_the_lowest_empty_state_percent": {"Br 4p": 3, "the rest": 97}}, "ground_state": {"method": "r²SCAN+rVV10", "program": "our DFT code", "energy_above_hull_meV_per_atom": 78, "magnetic_order": "none"}, "notes_on_the_results": {"notes": ["The highest energy at which Cs 5p holds most of the states is −8.32 eV, and the next band begins 5.45 eV above that.", "The rest of the states lies in shells that aren't named, such as most elements' outer s, or in no orbital, as between the atoms. At the valence-band top and conduction-band bottom it is so large that the named shells are a poor description. Most metals' empty p shells aren't projected on, so their neighbours' counts and shares take in part of that weight."]}, "run_times": {"this_property": ["Our DFT code, r²SCAN+rVV10 single point with density of states (12 atoms, 48 k-points, 448-point k-mesh for the density of states): 76 s on 16 vCPUs (Intel Xeon)."]}}